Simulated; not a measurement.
{"formula": "Sc4GaAsTe2", "space_group": "P2/m", "property": "relaxed structure and formation energy", "method": {"name": "r²SCAN", "program": "dft", "known_error": "On compounds other than oxides and halides in our tests, it missed measured formation enthalpies by 0.06 eV per atom and volumes by 1.6% on average. Its competing phases and elements may have used any of our builds. Put on one zero, their energies agreed within 0.13 meV per atom in nine of ten, but about one magnetic run in fifty ended in another state."}, "notes": ["A learned potential took the relaxation's first steps, and DFT finished it. No distortion of lower symmetry was looked for, except any that an order of spins or orbitals brings, so the crystal may be unstable against one.", "The values with spin–orbit coupling rest on a further run, with no atom moved. All the others leave it out.", "The hull is built from a list of measured and predicted phases of these elements, in the same method. Most of those were relaxed by a learned potential and then loosely by DFT, which in a few left the potential's cell as it was.", "In our tests the cohesive energies of 22 transition metals missed by 0.4 eV per atom on average, and a compound carries its elements' errors in proportion.", "The states at the Fermi level are averaged over about 0.1 eV.", "A label such as Sc1 counts that element's sites, in the structure's order.", "Our list of phases has no other structure of this formula, so none was compared."], "values": {"formation_energy_eV_per_atom": -1.227, "energy_above_hull_meV_per_atom": 60, "cohesive_energy_eV_per_atom": 4.52, "band_gap_eV": 0.0, "states_at_fermi_level_per_eV_per_atom": 0.27, "unenhanced_sommerfeld_coefficient_mJ_per_K2_per_mol_of_atoms": 0.63, "density_g_per_cm3": 5.17, "volume_Å3_per_atom": 23.25, "magnetic_order": "none", "formation_energy_with_spin_orbit_eV_per_atom": -1.223, "band_gap_with_spin_orbit_eV": 0.0, "states_at_fermi_level_with_spin_orbit_per_eV_per_atom": 0.26, "dimensions_of_bonding": 3, "is_polar": false, "nearest_neighbours_Å": {"Sc–Ga": 2.71, "Sc–As": 2.73, "Sc–Te": 2.97}, "neighbours": {"Sc1": "1 Ga at 2.71 Å, 2 As at 2.73 Å and 3 Te (2 at 2.98 and 1 at 3.02 Å)", "Sc2": "2 Ga at 2.74 Å, 1 As at 2.76 Å and 3 Te at 2.97 Å", "Ga": "6 Sc (2 at 2.71 and 4 at 2.74 Å) [octahedron, angles 86 to 94°]", "As": "6 Sc (4 at 2.73 and 2 at 2.76 Å)", "Te1": "6 Sc (2 at 2.97 and 4 at 2.98 Å)", "Te2": "6 Sc (4 at 2.97 and 2 at 3.02 Å)"}, "shortest_distances_of_other_pairs_Å": {"Sc–Sc": 3.72, "Ga–Ga": 3.97}, "lowest_mixture_of_other_formulas": [{"formula": "Sc2AsTe", "space_group": "P6_3/mmc", "share_of_atoms": 0.5, "formation_energy_eV_per_atom": -1.547, "structure_is_by_analogy": true}, {"formula": "ScGa", "space_group": "Cmcm", "share_of_atoms": 0.188, "formation_energy_eV_per_atom": -0.683, "structure_is_from": "the Materials Project"}, {"formula": "Sc5Te6", "space_group": "P-3m1", "share_of_atoms": 0.172, "formation_energy_eV_per_atom": -1.433, "structure_is_by_analogy": true}, {"formula": "Sc5Ga2Te2", "space_group": "Cmce", "share_of_atoms": 0.141, "formation_energy_eV_per_atom": -0.989, "structure_is_from": "Alexandria"}], "energy_above_that_mixture_meV_per_atom": 60}, "structure": {"cell": {"a": 6.987, "b": 3.966, "c": 7.09, "beta": 108.74}, "sites": [["Sc", "2m", 0.2574, 0, 0.7847], ["Sc", "2n", 0.2399, 0.5, 0.2226], ["Ga", "1a", 0, 0, 0], ["As", "1e", 0.5, 0.5, 0], ["Te", "1f", 0, 0.5, 0.5], ["Te", "1g", 0.5, 0, 0.5]], "relaxed_in": "r²SCAN", "before_relaxation": {"source": "a calculated one from the Alexandria database", "space_group": "P2/m", "cell": {"a": 7.005, "b": 3.952, "c": 7.102, "beta": 108.56}, "sites": [["Sc", "2m", 0.2588, 0, 0.7832], ["Sc", "2n", 0.2422, 0.5, 0.2248], ["Ga", "1a", 0, 0, 0], ["As", "1e", 0.5, 0.5, 0], ["Te", "1f", 0, 0.5, 0.5], ["Te", "1g", 0.5, 0, 0.5]]}}, "notes_on_the_results": {"notes": ["Through its 2 As and 3 Te, Sc1 shares edges with 8 Sc, and corners with 9 Sc (Sc–As/Te–Sc 84 to 180°). Through its 1 As and 3 Te, Sc2 shares edges with 5 Sc, and corners with 10 Sc (Sc–As/Te–Sc 84 to 180°). That count leaves out Ga.", "The formation energy is relative to hcp Sc (ferromagnetic in r²SCAN, unlike the real metal; the moments lower that metal by about 40 meV per Sc atom), α-Ga, black As (not its usual form) and trigonal Te.", "No lower state came from starting with parallel spins.", "Its electrons could fill whole bands, but these overlap the next by at least 0.92 eV."]}, "run_times": {"relaxation_and_ground_state": ["The learned potential PET-MAD, first guess at the structure, which DFT may not use (8 atoms): 8 s on 4 vCPUs (AMD EPYC).", "r²SCAN single point, 4 runs (8 atoms): from 12 s (168 k-points, light settings) to 22 s (168 k-points, spin-polarised, light settings) on 4 vCPUs (AMD EPYC), summing to 68 s.", "r²SCAN single point (8 atoms, 480 k-points): 11 s on 16 vCPUs (AMD EPYC).", "r²SCAN relaxation (8 atoms, 240 k-points, 5 steps): 13 s on 16 vCPUs (AMD EPYC).", "r²SCAN single point with band energies (8 atoms, 240 k-points, bands at 324 k-points): 13 s on 16 vCPUs (AMD EPYC).", "r²SCAN single point with density of states (8 atoms, 96 k-points, 768-point k-mesh for the density of states): 8 s on 16 vCPUs (AMD EPYC).", "r²SCAN+SOC single point with density of states (8 atoms, 96 k-points, 768-point k-mesh for the density of states): 29 s on 16 vCPUs (AMD EPYC).", "Together these used 25 vCPU-minutes."]}}